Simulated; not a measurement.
{"material": "amorphous In₆₁Ga₂₁Zn₁₀Sn₈ oxide", "family": "amorphous oxide semiconductors", "design": {"base": "In", "second": "Ga", "second_percent": 21, "third": "Sn", "third_percent": 8, "fourth": "Zn", "fourth_percent": 10}, "nominal_atomic_percent": {"Ga": 8.43, "In": 24.5, "O": 59.84, "Sn": 3.21, "Zn": 4.02}, "method": "One cell of this glass, which learned potentials quenched from the melt and DFT then relaxed. One cell's values scatter about the glass's. Springs kept the hot anions from pairing. So fast a quench leaves more disorder than a real glass has, and the composition may really crystallise or unmix. VASP then calculated the cells in r²SCAN+rVV10 at one k-point, without spin. A cell counts as relaxed if no force is over 0.15 eV/Å. A learned potential proposes how the ions follow a strain or a field, and directions in which it slides are pinned. That can leave one cell's modulus a fifth too high. The moduli are Voigt's averages, an upper bound. Neighbours are counted within 1.32 times the cation's usual distance to its three nearest anions, and their means are over the cations. The mean bond length averages each kind of bond's median. The formation energy is from the elements' crystals and molecules, whose runs had their own cutoff and k-meshes, with no correction. The electrons' responses are plain r²SCAN's. ε∞ is from our DFT code, by perturbation theory on a 3×3×3 mesh, with the cells as VASP had relaxed them. The ions' part of κ is VASP's, with Born charges from a finite field at one k-point. The spectrum is VASP's, of independent electrons on a 3×3×3 mesh, with the empty bands raised by HSE06's shift. Tauc's line is fitted where α is 30,000 to 200,000 per cm, and no gap is given where it ends well below the cells' lowest transitions. The index is at 633 nm, from our DFT code's ε∞, with that spectrum's dispersion.", "check_against_measurements": {"summary": "Against measurements on dense films and bulk glasses of oxides and oxynitrides, this method's mean error, and its root-mean-square error in a change, were: density 1% low and 5% (45 cases); Young's modulus 18% low and 21% (29 cases); index 1% high and 3% (34 cases); dielectric constant κ 3% low and 37% (76 cases); Tauc gap 13% low and 23% (31 cases, and 1 with no value). Over amorphous materials of all sorts, they were 1% high and 2% for 50 bond lengths, and 1% high and 13% for 53 coordination numbers. No formation energy or thermal conductivity was compared. Those cases had ε∞ from VASP's finite field at one k-point, so the index and κ with our DFT code's ε∞ haven't been compared with measurements.", "properties": {"density": {"bar": "met", "least_change_taken_as_resolved": "12%"}, "Young's modulus": {"bar": "missed, with an error in a change of 21% (23% among films), against a bar of 11% and 64% for predicting no change", "least_change_taken_as_resolved": "26%"}, "refractive index": {"bar": "missed, with an error in a change of 4.1% among films, against a bar of 3.5% and 19% for predicting no change", "least_change_taken_as_resolved": "7%"}, "dielectric constant κ": {"bar": "missed, with an error in a change of 37% (45% among films), against a bar of 15% and 90% for predicting no change", "least_change_taken_as_resolved": "57%"}, "mean bond length": {"bar": "missed, with an error in a change of 2.7% among films, against a bar of 2% and 22% for predicting no change", "least_change_taken_as_resolved": "4%"}, "mean coordination number": {"bar": "missed, with an error in a change of 13% (15% among films), against a bar of 10% and 69% for predicting no change", "least_change_taken_as_resolved": "17%"}}}, "atoms_in_the_cell": {"Ga": 9, "In": 25, "O": 61, "Sn": 3, "Zn": 4}, "density_g_per_cm3": 6.352, "youngs_modulus_gpa": 115.814, "mean_coordination": 5.244, "mean_bond_length_angstrom": 2.08, "formation_energy_ev_per_atom": -1.808, "static_dielectric_constant": 14.413, "refractive_index": 2.113, "bulk_modulus_gpa": 113.094, "shear_modulus_gpa": 43.561, "electronic_dielectric_constant": 4.23, "hse06_gap_between_levels_at_gamma_ev": 2.363, "failures": [], "structure_from_the_learned_potential": {"cubic_cell_side_angstrom": 11.023, "positions_angstrom": {"Ga": [[8.951, 10.714, 3.257], [9.426, 6.524, 7.02], [0.065, 9.243, 0.771], [0.894, 4.536, 7.022], [2.234, 2.421, 8.467], [3.676, 2.306, 2.486], [0.739, 10.274, 4.71], [8.041, 6.267, 0.683], [1.733, 4.231, 4.084]], "In": [[7.427, 3.869, 7.818], [9.544, 7.668, 3.624], [6.053, 7.684, 2.476], [0.982, 7.244, 5.502], [4.768, 6.253, 10.309], [3.188, 9.943, 2.127], [8.748, 2.941, 1.482], [5.951, 4.37, 2.469], [10.849, 9.579, 7.863], [10.479, 1.895, 6.478], [4.335, 4.903, 7.396], [0.39, 1.442, 1.988], [3.777, 8.161, 7.721], [2.986, 1.04, 5.329], [3.932, 7.317, 4.648], [2.193, 4.06, 0.452], [2.448, 10.359, 9.974], [5.231, 2.862, 10.47], [1.876, 6.83, 2.023], [9.989, 3.924, 9.72], [7.789, 0.72, 8.588], [1.402, 6.748, 9.654], [6.364, 0.827, 2.222], [6.684, 9.978, 5.264], [7.465, 8.238, 8.479]], "O": [[6.115, 6.03, 0.912], [2.753, 2.691, 4.066], [6.178, 4.248, 6.153], [10.06, 10.062, 10.454], [8.461, 9.316, 4.334], [0.68, 7.59, 0.456], [0.984, 0.626, 6.006], [0.392, 3.807, 5.357], [2.149, 2.183, 1.393], [3.276, 6.378, 8.702], [7.62, 6.995, 6.709], [4.856, 0.09, 5.597], [7.763, 3.843, 3.52], [3.439, 1.581, 7.305], [4.296, 3.681, 1.33], [8.068, 6.823, 2.456], [9.808, 0.411, 7.961], [8.38, 0.445, 1.61], [0.632, 7.873, 3.449], [7.302, 10.112, 9.84], [2.347, 10.626, 3.898], [3.601, 7.918, 2.613], [8.343, 2.617, 9.213], [9.089, 5.061, 8.131], [6.653, 1.792, 6.955], [10.221, 2.911, 2.915], [6.703, 2.646, 1.034], [5.446, 2.519, 3.602], [2.591, 3.926, 7.214], [7.44, 0.714, 4.14], [5.518, 5.968, 3.756], [1.505, 8.783, 8.867], [4.363, 0.64, 2.011], [10.948, 9.073, 5.824], [10.355, 2.198, 0.182], [6.802, 10.108, 7.34], [3.778, 9.442, 0.174], [9.63, 9.16, 1.94], [3.231, 3.117, 9.854], [8.795, 2.957, 5.889], [5.691, 1.128, 9.408], [2.696, 8.428, 5.953], [10.659, 0.211, 3.556], [1.401, 0.869, 9.204], [2.388, 5.786, 4.852], [9.515, 8.057, 8.126], [8.842, 4.705, 0.335], [9.905, 6.206, 5.148], [4.824, 6.702, 6.497], [5.543, 7.887, 9.249], [8.163, 7.723, 10.641], [0.745, 4.85, 10.141], [6.476, 9.527, 1.466], [2.955, 6.086, 0.289], [1.456, 4.835, 2.373], [5.658, 4.531, 9.097], [5.636, 8.549, 4.315], [4.076, 10.063, 8.526], [1.34, 10.524, 1.055], [0.475, 6.271, 7.392], [0.32, 3.047, 8.054]], "Sn": [[8.271, 9.583, 0.466], [5.085, 0.505, 7.552], [6.935, 2.589, 5.013]], "Zn": [[5.41, 9.687, 10.258], [6.48, 6.164, 5.467], [9.619, 4.152, 4.388], [10.603, 0.863, 9.87]]}}, "structure_relaxed_by_dft": {"cubic_cell_side_angstrom": 11.0, "positions_angstrom": {"Ga": [[8.934, 10.693, 3.257], [9.416, 6.513, 7.014], [0.075, 9.223, 0.77], [0.882, 4.528, 7.019], [2.226, 2.414, 8.442], [3.67, 2.297, 2.472], [0.748, 10.257, 4.713], [8.023, 6.253, 0.683], [1.708, 4.216, 4.076]], "In": [[7.408, 3.867, 7.802], [9.519, 7.651, 3.617], [6.023, 7.669, 2.453], [0.981, 7.234, 5.493], [4.751, 6.238, 10.282], [3.192, 9.91, 2.128], [8.734, 2.919, 1.487], [5.937, 4.362, 2.463], [10.837, 9.58, 7.863], [10.455, 1.896, 6.444], [4.326, 4.896, 7.37], [0.406, 1.445, 2.004], [3.778, 8.15, 7.708], [2.997, 1.045, 5.316], [3.926, 7.299, 4.636], [2.187, 4.048, 0.441], [2.448, 10.336, 9.97], [5.233, 2.859, 10.447], [1.863, 6.807, 2.011], [9.969, 3.909, 9.708], [7.775, 0.721, 8.572], [1.388, 6.736, 9.619], [6.353, 0.812, 2.202], [6.667, 9.948, 5.255], [7.447, 8.218, 8.46]], "O": [[6.1, 6.015, 0.904], [2.724, 2.673, 4.046], [6.141, 4.234, 6.138], [10.05, 10.046, 10.418], [8.44, 9.288, 4.338], [0.653, 7.553, 0.449], [1.001, 0.627, 6.016], [0.376, 3.786, 5.359], [2.151, 2.167, 1.364], [3.263, 6.359, 8.669], [7.607, 6.971, 6.695], [4.854, 0.083, 5.581], [7.736, 3.825, 3.51], [3.454, 1.592, 7.285], [4.287, 3.687, 1.323], [8.039, 6.812, 2.461], [9.779, 0.42, 7.928], [8.377, 0.459, 1.597], [0.629, 7.853, 3.44], [7.296, 10.096, 9.817], [2.35, 10.618, 3.882], [3.59, 7.882, 2.597], [8.311, 2.616, 9.211], [9.073, 5.049, 8.127], [6.635, 1.778, 6.941], [10.215, 2.924, 2.92], [6.688, 2.634, 1.032], [5.411, 2.51, 3.61], [2.582, 3.92, 7.189], [7.426, 0.715, 4.131], [5.499, 5.954, 3.746], [1.51, 8.764, 8.857], [4.359, 0.629, 1.983], [10.919, 9.052, 5.822], [10.35, 2.204, 0.189], [6.781, 10.069, 7.33], [3.773, 9.387, 0.18], [9.61, 9.145, 1.941], [3.236, 3.102, 9.831], [8.758, 2.962, 5.895], [5.677, 1.12, 9.399], [2.688, 8.417, 5.941], [10.637, 0.231, 3.572], [1.398, 0.848, 9.169], [2.382, 5.772, 4.842], [9.499, 8.057, 8.112], [8.83, 4.686, 0.346], [9.887, 6.18, 5.133], [4.828, 6.703, 6.481], [5.534, 7.866, 9.234], [8.168, 7.71, 10.614], [0.75, 4.834, 10.103], [6.47, 9.516, 1.455], [2.946, 6.072, 0.286], [1.437, 4.815, 2.358], [5.653, 4.526, 9.079], [5.593, 8.571, 4.264], [4.069, 10.046, 8.524], [1.348, 10.508, 1.067], [0.469, 6.273, 7.39], [0.31, 3.029, 8.047]], "Sn": [[8.267, 9.571, 0.456], [5.076, 0.493, 7.542], [6.909, 2.579, 5.007]], "Zn": [[5.404, 9.677, 10.246], [6.479, 6.145, 5.443], [9.579, 4.164, 4.382], [10.58, 0.88, 9.842]]}}, "run_times": ["r²SCAN response to a field in our DFT code, 4 runs (97 to 102 atoms): 28 to 33 s each on one H100."]}